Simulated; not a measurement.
{"formula": "CaLaCrSnO6", "space_group": "Pc", "property": "Mössbauer parameters", "of": {"nucleus": "119Sn"}, "method": {"name": "r²SCAN", "program": "dft", "known_error": "In our tests its isomer shifts missed 27 measured ones by 0.12 mm/s on average, and its splittings were typically a quarter off, and too large for tin(II)."}, "notes": ["Those differ slightly, which adds to the error of any difference between the runs, and can by itself fail a check.", "The parameters are for atoms at rest. Velocities are for the γ ray of 23.87 keV. They are calculated without the U, on the structure and in the magnetic order that r²SCAN+U gave. The splitting has the sign of eQVzz, for the excited level's tabulated quadrupole moment Q of −132 mb (Stone, IAEA, INDC(NDS)-0833, 2021).", "The hyperfine field rests on the calculated magnetic order, leaves out its orbital and dipolar parts, and isn't given as a value. At Sb in Pd₂MnSb it was 15% too large (Phys. Rev. C 13, OSTI 7362589).", "The isomer shift is against CaSnO₃ or SnO₂, from the density at the nucleus by a straight line that is fitted to the measured shifts of 27 sites. How well it ranks similar crystals hasn't been tested.", "Spin–orbit coupling is left out, which can move the gradients at and beside Sn. In our tests it moved some heavy elements' by next to nothing, and Bi's in Bi₂Se₃ by over half.", "The gradients are those of the magnetic state, whose order, uneven filling of the orbitals or slight distortion can give a site a gradient or an asymmetry that the structure's symmetry forbids.", "Where the asymmetry is near 1, the signs and Vzz's axis say little.", "The remaining notes are on the crystal's structure and ground state.", "In our tests on oxides, the gap in r²SCAN with a U missed measured ones by 0.5 eV on average, and was about as often too wide as too narrow.", "r²SCAN+U can choose the wrong magnetic order, or give one to a crystal that really has none."], "structure": {"cell": {"a": 5.531, "b": 5.615, "c": 9.597, "beta": 124.97}, "sites": [["Ca", "2a", 0, 0.2024, 0], ["La", "2a", 0.4782, 0.287, 0.4991], ["Cr", "2a", 0.2375, 0.2501, 0.7501], ["Sn", "2a", 0.7362, 0.2501, 0.2484], ["O", "2a", 0.0748, 0.035, 0.294], ["O", "2a", 0.3906, 0.4597, 0.2013], ["O", "2a", 0.4785, 0.0417, 0.7052], ["O", "2a", 0.5758, 0.2722, 0.9956], ["O", "2a", 0.909, 0.2225, 0.5031], ["O", "2a", 0.9938, 0.4536, 0.7973]], "relaxed_in": "r²SCAN+U (U = 1 eV on Cr)", "starting_structure": "a calculated one from the Alexandria database"}, "values": {"sites": {"Sn": {"isomer_shift_mm_per_s": 0.1, "quadrupole_splitting_mm_per_s": -0.11, "Vzz_1e21_V_per_m2": 1.16, "asymmetry": 0.91, "Vzz_axis": "at 48° to its shortest bond (to O)", "contact_hyperfine_field_T": null}}}, "ground_state": {"method": "r²SCAN+U", "program": "dft", "energy_above_hull_meV_per_atom": 33, "magnetic_order": "ferromagnetic"}, "notes_on_the_results": {"notes": ["At Sn the calculation gives a contact hyperfine field of +12.6 T, counted as positive along the crystal's net spin moment.", "By Löwdin's projections, Sn's valence shell holds 0.78 s and 1.55 p electrons, of which the p orbital along the axis of Vzz holds 0.51 electrons, and the two across it 0.52 each on average. These counts move charge from anions to cations, so they compare only between sites with like neighbours, and to about 0.03 electron. In our tests an imbalance of under 0.2 electron followed the gradient poorly. In a few test crystals an s electron was worth about +3.6 mm/s of shift, and a p electron −0.4.", "The remaining notes are on the crystal's structure and ground state.", "The gap depends on the magnetic order: on the k-points of the final runs in r²SCAN+U, an order with opposed spins at +1.3 meV per Cr has a gap about 0.3 eV wider than the given order's."]}, "run_times": {"this_property": ["r²SCAN single point (20 atoms, 36 k-points, spin-polarised): 37 s on 4 vCPUs (AMD EPYC).", "r²SCAN single point (20 atoms, 150 k-points, spin-polarised): 33 s on 16 vCPUs (AMD EPYC).", "r²SCAN single point with electric field gradients (20 atoms, 150 k-points, spin-polarised): 48 s on 16 vCPUs (AMD EPYC).", "r²SCAN single point (20 atoms, 150 k-points, spin-polarised): 92 s on 16 vCPUs (AMD EPYC).", "Together these used 49 vCPU-minutes."]}}